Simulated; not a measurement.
{"step": "SiH2I2* → SiHI2* + H*", "covered_by": "I*, 6 in the cell, or 5.7 a nm²", "face": "δ-Ni₂Si(100)", "about": "Part of a network of reactions for the thermal atomic layer deposition of Ni2Si on itself. The slab was cut from the crystal at rev-vdW-DF2's lattice (a = 5.016, b = 3.715, c = 7.040 Å), and is 6.9 Å thick, with its lowest 44% of atoms held and Ni outermost. In rev-vdW-DF2 it had the lowest surface energy, by only 1 to 3%, of 57 endings of 9 low-index faces that aren't polar, each in its smallest cell, at chemical potentials midway between those of the film's equilibria with its two neighbouring solids. In rev-vdW-DF2's tests of this slab with Cl, CO and an adatom, a finer k-mesh than the energies' moved an energy of adsorption by up to 0.007 eV (0.5%), a wider cell (where the site was the same) by 0.009 eV (0.7%), and more held layers by 0.07 eV (5.0%), where the percentages are of those energies' mean size. The film is taken to be this form of the crystal, though it may grow in another, or be amorphous.", "method": "Plane-wave PAW DFT in our DFT code. rev-vdW-DF2 made the structures and vibrations, from starts that learned potentials proposed, and r²SCAN+rVV10, optB88-vdW and RPBE are single points on those structures. optB88-vdW is close kin to rev-vdW-DF2, so their agreement shows little. RPBE has no dispersion, so it binds large fragments too weakly, to the slab and to each other. A star marks what is adsorbed. Energies are electronic, with no zero-point energy unless they say so. PET-MAD ran with D3 dispersion. The slab is Ni48Si24, with its lowest 32 atoms held, in a cell of 1.05 nm² by 25 Å, with a dipole correction. Its k-mesh is 2×2 shifted for structures and 3×3 for energies, which are extrapolated from a Gaussian smearing of 0.2 eV. Each energy had a search for lower electronic states. rev-vdW-DF2's also tested for a magnet, and the other methods have spin only where it found one. In a bond or a structure the slab's atoms are marked (s) and the layer's (l), and z is from the slab's highest atom under the layer alone. Atoms count as bonded within 1.22 times the sum of their covalent radii plus 0.1 Å, and hollows of different stacking aren't told apart. Wavenumbers are with the slab held still, so by the reduced mass the stretch of a bond to one of its atoms is too low, by up to about half where that atom is much the lighter. The layer is held still too, so the stretch of a heavy atom's bond to one of its light atoms can be several times too low. The layer's copies are spectators, and whatever the equation names is added to them. Every structure has that same count, which stay whole on the slab but are arranged anew, and its energy is taken against the layer alone, as its own search arranged it, which needn't be the lowest way. What is added can squeeze the spectators into the rest of a small cell, which can cost more than on a wide face at this coverage. Only a metal atom that is added, bare or in a complex, may bond to spectators, and not if one of its ligands is their like. Any other bond to one counts as another species, and so as another step. Whether such a layer would form, or last at a process's temperature, isn't tested here. Each reactant and product is at its lowest found, in a cell of its own with the whole layer. But SiH2I2* was sought by landing the free molecule, so a lower form may lie behind a barrier. A path may pass through such a form, and the values still count from the given one.", "the_layer_alone_in_rev-vdW-DF2": {"copies_by_their_bonds": {"I to 1 Ni and 1 Si": 4, "I to 2 Ni": 2}}, "search": "The learned potential PET-MAD began 18 scans and 40 guesses with the bonds half made, tried tops in 80 further arrangements of the spectators, and refined the lowest. Another search began from a low pose of SiH2I2* that DFT had relaxed. DFT tried only the lowest few paths, and a lower one may exist. Moves between sites, of the spectators too, are taken to be faster than the step.", "known_errors": ["Against 15 barriers of small molecules on Ru, Rh, Ir and NiAl, derived from measurements (three are those of functionals that match molecular beams, one of them RPBE), the mean absolute error was 0.41 eV (46% of the mean size) in rev-vdW-DF2, 0.50 (55%) in r²SCAN+rVV10, 0.35 (39%) in optB88-vdW and 0.16 (18%) in RPBE. On average rev-vdW-DF2 put the 7 from the gas 0.56 eV (77%) too low, the 5 splittings on the surface 0.29 eV (31%) too low and the 3 recombinations 0.28 eV (22%) too high. In rev-vdW-DF2, 29 differences between them of over 0.2 eV (0.87 on average) were 58% off, and 86% had the right sign. So rev-vdW-DF2 missed our pass mark (0.2 eV and 25%, with differences under 50% off and 85% right in sign). RPBE met it. Trends between faces are barely tested. No measured case had a halogen, a precursor or a large ligand, or was on Mo or a silicide.", "That check is of clean faces. Among spectators only two values were checked, water's binding among O on Ru and CO's barrier to burning among O on Rh (with 0.44 of a layer, against the measured 0.5), and the mean absolute error was 0.18 eV (20% of the mean size) in rev-vdW-DF2, 0.33 (37%) in r²SCAN+rVV10, 0.18 (21%) in optB88-vdW and 0.27 (30%) in RPBE. These are too few for a pass.", "A lower arrangement may exist. A fragment that is no step's reactant has seldom had such a start.", "Of 161 random states and tops on covered faces, a search twice as long from another seed found one lower by over 0.1 eV for 29 (18%), by 1.12 eV at most, and only a higher one for 25. It found one for 1 of the 2 that had none.", "In 14 random cases with no spin in the narrower cells, VASP's r²SCAN+rVV10 gave the saddles' heights over their two ends within 0.008 eV of this program's on average (1.0% of their mean size), and 0.04 eV at worst."], "outcome": "The top is a saddle that was converged on DFT's forces, with a negative curvature along its mode. DFT relaxations from its two sides gave the structures before and after it. Those could stop at 0.05 eV/Å, so either may be a shelf and no true minimum.", "top_above_the_reactants_eV": {"covered": {"rev-vdW-DF2": 0.22, "r²SCAN+rVV10": 0.22, "optB88-vdW": 0.27, "RPBE": 0.26, "range": "0.05 eV, 21% of their mean size (0.05 eV without RPBE)"}, "clean": {"rev-vdW-DF2": 0.17, "r²SCAN+rVV10": 0.1, "optB88-vdW": 0.24, "RPBE": -0.07}}, "top_above_the_free_molecule_eV": {"covered": {"rev-vdW-DF2": -0.91, "r²SCAN+rVV10": -0.92, "optB88-vdW": -0.79, "RPBE": 1.12, "range": "2.04 eV, 218% of their mean size (0.13 eV without RPBE)", "signs": "differ, but only by RPBE's"}, "clean": {"rev-vdW-DF2": -2.46, "r²SCAN+rVV10": -2.76, "optB88-vdW": -2.28, "RPBE": -1.42}}, "top_above_the_products_eV": {"covered": {"rev-vdW-DF2": 0.63, "r²SCAN+rVV10": 0.69, "optB88-vdW": 0.55, "RPBE": 0.46, "range": "0.23 eV, 39% of their mean size (0.14 eV without RPBE)"}, "clean": {"rev-vdW-DF2": 0.45, "r²SCAN+rVV10": 0.55, "optB88-vdW": 0.4, "RPBE": 0.3}}, "reaction_energy_eV": {"covered": {"rev-vdW-DF2": -0.4, "r²SCAN+rVV10": -0.47, "optB88-vdW": -0.28, "RPBE": -0.21, "range": "0.26 eV, 76% of their mean size (0.19 eV without RPBE)", "signs": "agree"}}, "rise_of_the_top_from_the_clean_face_eV": {"rev-vdW-DF2": 1.56, "r²SCAN+rVV10": 1.84, "optB88-vdW": 1.49, "RPBE": 2.54, "range": "1.05 eV, 57% of their mean size (0.35 eV without RPBE)", "signs": "agree"}, "entrance": "PET-MAD pressed the molecule through the layer onto the slab and lifted it off in several ways, and DFT relaxed only the highest point of the lowest one or two, with the height of its centre held and springs that keep its bonds from stretching far, which can raise it. A point whose layer then moved by over 0.8 Å is passed over, so the easiest way in may be lower. It lay 4.4 Å from the slab, and at -0.38 eV against the free molecule in rev-vdW-DF2. So no clear barrier over the gas was seen, but the potential may hide one further in. The layer moved by up to 0.3 Å in that relaxation, so a point further in may lie higher.", "rates": {"about": "By transition-state theory, at kT/h over the highest in free energy of the top and the two sides, with no tunnelling, diffusion or count of equivalent paths. Where two fragments meet, a constant is per site, and is to be multiplied by both coverages. The adsorbate's atoms vibrate harmonically on a rigid slab, with imaginary modes and those under 50 cm⁻¹ raised to that, which understates the entropy of what is loosely bound. They leave out the layer's own vibrations and the entropy of its arrangements.", "°C": [200, 300, 400], "forward": {"rev-vdW-DF2_zero_point_change_to_the_top_eV": -0.06, "rev-vdW-DF2_prefactor_over_the_top_at_300_°C_per_s": "7.9e+12", "log10_rate_constant_per_s": {"rev-vdW-DF2": [11.1, 11.4, 11.7], "r²SCAN+rVV10": [11.1, 11.4, 11.7], "optB88-vdW": [10.6, 11.0, 11.4], "RPBE": [10.7, 11.1, 11.4], "range": [0.5, 0.4, 0.3], "range_without_RPBE": [0.5, 0.4, 0.3]}}, "backward": {"rev-vdW-DF2_zero_point_change_to_the_top_eV": -0.05, "rev-vdW-DF2_prefactor_over_the_top_at_300_°C_per_s": "8.7e+12", "log10_rate_constant_per_s": {"rev-vdW-DF2": [6.8, 7.9, 8.7], "r²SCAN+rVV10": [6.0, 7.3, 8.2], "optB88-vdW": [7.6, 8.6, 9.3], "RPBE": [8.5, 9.3, 9.9], "range": [2.5, 2.0, 1.7], "range_without_RPBE": [1.6, 1.3, 1.1]}}, "from_the_gas": {"about": "Of an ideal gas that is trapped at every collision, and then either leaves or takes this step, on 15 sites a nm². It assumes a free way to where the path begins, which may be a ready hole in the layer, so the real chance may be orders of magnitude lower.", "collisions_per_site_and_s_at_10_Pa": [4800.0, 4400.0, 4000.0], "log10_chance_per_collision_if_the_way_in_is_free": {"rev-vdW-DF2": [0.0, 0.0, 0.0], "r²SCAN+rVV10": [0.0, 0.0, 0.0], "optB88-vdW": [0.0, 0.0, 0.0], "RPBE": [-16.2, -14.0, -12.5], "range": [16.2, 14.0, 12.5], "range_without_RPBE": [0.0, 0.0, 0.0]}}}, "in_rev-vdW-DF2": {"apart": {"SiH2I2*": "Si to 1 Ni; H to 1 Ni; I to 1 Ni", "H*": "H to 2 Ni", "SiHI2*": "I to 1 Ni; Si to 1 Ni"}, "along_the_path": {"before": {"eV_against_the_top_on_the_structures_mesh": -0.22, "parting_Si2–H3_Å": 1.81, "bonded": "Si to 1 Ni; H to 1 Ni; I to 1 Ni"}, "top": {"eV_against_the_top_on_the_structures_mesh": 0.0, "parting_Si2–H3_Å": 2.79, "bonded": "Si to 1 Ni; H to 1 Ni and 1 Si; I to 1 Ni"}, "after": {"eV_against_the_top_on_the_structures_mesh": -0.07, "parting_Si2–H3_Å": 3.01, "bonded": "Si to 1 Ni; H to 2 Ni and 1 Si; I to 1 Ni"}}, "at_the_top": {"bonds_to_the_slab_Å": {"Si2–Ni(s)": [2.27], "H3–Ni(s)": [1.55], "H3–Si(s)": [1.9], "I5–Ni(s)": [2.57]}, "own_bonds_Å": {"I1–Si2": 2.54, "Si2–H4": 1.49, "Si2–I5": 2.66}, "bader_charge_e": -0.15, "bader_charges_e": {"I1": -0.43, "Si2": 1.35, "H3": -0.17, "H4": -0.63, "I5": -0.26}, "work_function_eV": {"the_layer_alone": 5.16, "with_it": 5.24}, "wavenumbers_cm-1": "407i 43 54 61 68 86 107 195 251 330 455 580 775 1499 2126", "to_the_nearest_spectators_Å": ["H3–I(l) 2.94", "I1–I(l) 3.70", "Si2–I(l) 3.71"], "structure_Å": "I1 0.00 0.00 3.89; Si2 -0.54 -1.49 1.90; H3 -1.85 0.18 0.09; H4 -1.50 -2.31 2.71; I5 1.53 -3.15 2.07; Ni(s) -0.95 -1.03 -0.29; Si(s) -3.21 -0.73 -0.87; Ni(s) 1.69 -3.61 -0.46; I(l) -3.46 1.64 2.06; I(l) 0.21 2.96 1.67; I(l) -2.04 -4.87 1.63"}}, "notes": ["Where a top lies below the reactants or the products, the barrier is only the rise to the higher of those.", "In RPBE the reactant lies above the free molecule at this structure, so barriers and rates from that state mean little there."], "doubts": ["Some of these results are doubtful; see the notes after them."], "notes_on_the_results": {"doubts": ["In rev-vdW-DF2 2 of 6 starts of SiH2I2* didn't stay as they were. The lowest of those became SiHI2* + H*, 0.34 eV above the given state, which may be short-lived.", "In rev-vdW-DF2 2 of 5 starts of SiH2I2* on the clean face didn't stay as they were. The lowest of those became SiHI2* + H*, 0.02 eV below the given state, which may be short-lived.", "On PET-MAD 56 of 112 starts of SiH2I2* on the clean face broke up, so it may split as it lands. Its state is only the lowest that stayed whole.", "In rev-vdW-DF2 1 of 6 starts of SiHI2* on the clean face didn't stay as they were. The lowest of those became SiHI* + I*, 0.05 eV below the given state, which may be short-lived."]}, "run_times": ["a search for a fragment's layers with the learned potential PET-MAD (82 atoms): 1,012 s on 16 vCPUs (AMD EPYC).", "anneals by molecular dynamics, and relaxations with a learned potential, and not DFT (78 atoms): 115 s on one shared H100.", "relaxations with a learned potential, and not DFT (78 atoms): 1 s on one shared H100.", "rev-vdW-DF2 relaxation of a slab in our DFT code, 5 runs (78 atoms): 66 to 351 s each on 16 vCPUs (AMD EPYC, Intel Xeon).", "rev-vdW-DF2 single point on a slab in our DFT code, with a search for lower electronic states, 4 runs (78 to 83 atoms): 25 to 492 s each on 16 vCPUs (AMD EPYC, Intel Xeon).", "a search for a fragment's poses with the learned potential PET-MAD (77 atoms): 854 s on 16 vCPUs (Intel Xeon).", "a search for a step's saddles with the learned potential PET-MAD, 4 runs (77 to 83 atoms): 469 to 980 s each on 16 vCPUs (AMD EPYC, Intel Xeon).", "a search for a fragment's poses among spectators with the learned potential PET-MAD (83 atoms): 613 s on 16 vCPUs (AMD EPYC).", "rev-vdW-DF2 search for a saddle and its ends in our DFT code, with the learned potential PET-MAD choosing the steps, 3 runs (83 atoms): 784 to 4,119 s each on 16 vCPUs (Intel Xeon).", "r²SCAN+rVV10 single point on a slab in our DFT code, with a search for lower electronic states, 2 runs (78 to 83 atoms): 127 to 249 s each on 16 vCPUs (AMD EPYC, Intel Xeon).", "optB88-vdW single point on a slab in our DFT code, with a search for lower electronic states, 2 runs (78 to 83 atoms): 44 to 61 s each on 16 vCPUs (AMD EPYC, Intel Xeon).", "RPBE single point on a slab in our DFT code, with a search for lower electronic states, 2 runs (78 to 83 atoms): 38 to 78 s each on 16 vCPUs (AMD EPYC, Intel Xeon).", "rev-vdW-DF2 force constants of an adsorbate by finite differences in our DFT code (83 atoms): 1,202 s on 16 vCPUs (Intel Xeon)."]}